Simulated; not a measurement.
{"guest": "Ni", "face": "RhAl(110)", "about": "Ni in place of Rh, from the face inwards. That bears on whether it gathers at the face of a growing film of RhAl, or is buried in it. The face was cut from the crystal with a = 2.99 Å, with Al and Rh outermost.", "method": "Plane-wave PAW DFT in VASP 6.6.1, with its usual datasets at 450 eV. rev-vdW-DF2 made the structures, from the proposals of the learned potential PET-MAD. RPBE, BEEF-vdW and r²SCAN+rVV10 are single points on those, with all lengths scaled to each one's own lattice. The face is an ideal one, in a small cell with no other defect, and energies are electronic unless they say otherwise. The slab is Al36Rh36, 10.7 Å thick with its lowest 24 atoms held, in a cell of 0.76 nm² by 24.1 Å. Its k-mesh is 3×3 for structures and 4×4 shifted for energies, which are extrapolated from a Gaussian smearing of 0.2 eV, and have a dipole correction. The slab's runs have no spin, and each state was tested for a magnet from one start in rev-vdW-DF2. Against rev-vdW-DF2's, lengths are +1.1% in RPBE, +0.7% in BEEF-vdW, -0.5% in r²SCAN+rVV10. The guest is counted from ferromagnetic solid Ni, and the atom that it replaces from solid Rh, which needn't be in equilibrium with this compound.", "search": "One Rh atom was replaced in each of 3 of its planes. At each site, PET-MAD relaxed 32 starts up to 1.5 Å off the site, and DFT the lowest one or two that stayed within 2.4 Å of it and left the other atoms on theirs. Any structure in which whole planes of the film had slid was set aside, even if lower, since these values are for the unfaulted film. The guest may be lower between the atoms, on top of the face, or where a neighbour has filled the site, none of which is sought here, and nor is any barrier.", "known_errors": ["Our check against measurements, mostly quoted ones, had only lone atoms in pure metals, with no halogen and only two on a lattice site. It added the interstitials' zero-point energies. For the deepest H's energy against the enthalpy of solution in the bulk, in 14 cases (H), rev-vdW-DF2 was off by a mean 0.11 eV (24% of their mean size), and by 21% in the changes between them, which met our mark. The first figure is 42% in RPBE, 52% in BEEF-vdW and 23% in r²SCAN+rVV10. For the face's state against the deepest, beside the enthalpy of segregation, in 15 cases (C, S, Si and H), rev-vdW-DF2 was off by a mean 0.29 eV (23% of their mean size), and by 56% in the changes between them, which missed our mark. The first figure is 25% in RPBE, 25% in BEEF-vdW and 30% in r²SCAN+rVV10. Those on a lattice site were off by 0.70 eV (50%) and 0.75 eV (79%), against measurements that we had marked beforehand as weak.", "In random samples, the differences between a case's states and tops moved by a mean 0.01 eV (1% of their mean size) and at most 0.10 eV, in 174 cases, with two more k-points each way in rev-vdW-DF2. Lone atoms' formation energies then moved by a mean 0.01 eV (1% of their mean size) and at most 0.14 eV, in 171 cases. The Bader charges' grid wasn't tested.", "Our DFT code, a second code with its own datasets, differed on the energies between states and tops by a mean 0.02 eV (1% of their mean size) and at most 0.14 eV, in 122 cases, and in r²SCAN+rVV10 by a mean 0.02 eV (1% of their mean size) and at most 0.15 eV, in 122 cases. It didn't repeat the formation energies.", "On lattice sites, a larger slab moved those differences in rev-vdW-DF2 by a mean 0.11 eV (13% of their mean size) and at most 0.53 eV, in 18 cases, and the formation energies by a mean 0.09 eV (5% of their mean size) and at most 0.59 eV, in 20 cases.", "Between the atoms, a larger slab moved those differences in rev-vdW-DF2 by a mean 0.08 eV (4% of their mean size) and at most 0.37 eV, in 9 cases, and the formation energies by a mean 0.05 eV (4% of their mean size) and at most 0.20 eV, in 9 cases.", "With three times the starts, on the same potential, 1 of 119 states and 1 of 15 tops were new or over 0.05 eV lower."], "sites": [{"site_under_the_outermost_atoms_Å": 0.2, "the_guest_lies": "in the site", "formation_energy_eV": {"rev-vdW-DF2": 0.74, "RPBE": 0.81, "BEEF-vdW": 0.81, "r²SCAN+rVV10": 0.88, "range": "0.14 eV, 17% of their mean size", "signs": "agree"}, "energy_over_that_at_4.3_Å_eV": {"rev-vdW-DF2": -0.34, "RPBE": -0.28, "BEEF-vdW": -0.29, "r²SCAN+rVV10": -0.36, "range": "0.08 eV, 25% of their mean size", "signs": "agree"}, "in_rev-vdW-DF2": {"move_off_the_site_Å": 0.07, "height_over_the_clean_face's_outermost_atoms_Å": -0.26, "nearest_neighbours_Å": {"Al": [2.44, 2.44, 2.59, 2.59, 2.59, 2.59], "Rh": [2.88, 2.88, 2.94, 2.94]}, "bader_charge_e": -1.06, "largest_move_of_a_film_atom_Å": 0.04, "it_and_its_neighbours_Å": "Ni 0.00 0.00 -0.26; Al 0.50 -1.41 -2.19; Al -0.50 1.41 -2.19; Al 1.50 2.09 0.00; Al -1.50 -2.09 0.00; Al 2.48 -0.69 0.00; Al -2.48 0.69 0.00; Rh -1.97 -0.70 -2.25; Rh 1.97 0.70 -2.25; Rh -0.98 2.78 -0.19; Rh 0.98 -2.78 -0.19"}}, {"site_under_the_outermost_atoms_Å": 2.3, "the_guest_lies": "in the site", "formation_energy_eV": {"rev-vdW-DF2": 0.88, "RPBE": 0.9, "BEEF-vdW": 0.92, "r²SCAN+rVV10": 1.03, "range": "0.15 eV, 16% of their mean size", "signs": "agree"}, "energy_over_that_at_4.3_Å_eV": {"rev-vdW-DF2": -0.2, "RPBE": -0.19, "BEEF-vdW": -0.19, "r²SCAN+rVV10": -0.21, "range": "0.02 eV, 10% of their mean size", "signs": "agree"}, "in_rev-vdW-DF2": {"move_off_the_site_Å": 0.01, "height_over_the_clean_face's_outermost_atoms_Å": -2.27, "nearest_neighbours_Å": {"Al": [2.52, 2.52, 2.57, 2.58, 2.58, 2.58, 2.72, 2.72], "Rh": [2.92, 2.92, 2.93, 2.93, 2.97, 2.97]}, "bader_charge_e": -0.92, "largest_move_of_a_film_atom_Å": 0.04, "it_and_its_neighbours_Å": "Ni 0.00 0.00 -2.27; Al -0.49 1.40 -4.30; Al 0.49 -1.40 -4.30; Al 2.48 -0.70 -2.19; Al -2.48 0.70 -2.19; Al 1.49 2.10 -2.19; Al -1.49 -2.10 -2.19; Al 0.50 -1.40 0.01; Al -0.50 1.40 0.01; Rh -1.97 -0.69 -0.22; Rh 1.97 0.69 -0.22; Rh -1.97 -0.70 -4.32; Rh 1.97 0.70 -4.32; Rh 0.99 -2.80 -2.26; Rh -0.99 2.80 -2.26"}}, {"site_under_the_outermost_atoms_Å": 4.3, "the_guest_lies": "in the site", "formation_energy_eV": {"rev-vdW-DF2": 1.08, "RPBE": 1.08, "BEEF-vdW": 1.1, "r²SCAN+rVV10": 1.24, "range": "0.16 eV, 14% of their mean size", "signs": "agree"}, "in_rev-vdW-DF2": {"move_off_the_site_Å": 0.0, "height_over_the_clean_face's_outermost_atoms_Å": -4.34, "nearest_neighbours_Å": {"Al": [2.57, 2.57, 2.57, 2.57, 2.57, 2.57, 2.6, 2.6], "Rh": [2.93, 2.93, 2.96, 2.96, 2.97, 2.97]}, "bader_charge_e": -1.02, "largest_move_of_a_film_atom_Å": 0.03, "it_and_its_neighbours_Å": "Ni 0.00 0.00 -4.34; Al 0.49 -1.40 -6.43; Al -0.50 1.40 -6.43; Al -2.48 0.70 -4.32; Al 2.48 -0.70 -4.32; Al -1.49 -2.10 -4.32; Al 1.49 2.10 -4.32; Al 0.50 -1.40 -2.20; Al -0.50 1.40 -2.20; Rh -1.98 -0.70 -2.28; Rh 1.98 0.70 -2.28; Rh 1.98 0.70 -6.42; Rh -1.98 -0.70 -6.42; Rh -0.99 2.80 -4.34; Rh 0.99 -2.80 -4.34"}}], "run_times": ["rev-vdW-DF2 single points on a crystal at several volumes in VASP, 3 runs (1 to 2 atoms): 356 to 419 s each on 16 vCPUs (AMD EPYC).", "RPBE single points on a crystal at several volumes in VASP, 3 runs (1 to 2 atoms): 27 to 41 s each on 16 vCPUs (AMD EPYC, Intel Xeon).", "BEEF-vdW single points on a crystal at several volumes in VASP, 3 runs (1 to 2 atoms): 242 to 402 s each on 16 vCPUs (AMD EPYC, Intel Xeon).", "r²SCAN+rVV10 single points on a crystal at several volumes in VASP, 3 runs (1 to 2 atoms): 82 to 111 s each on 16 vCPUs (AMD EPYC).", "a search with the learned potential PET-MAD, 4 runs (72 atoms): 34 to 52 s each on 16 vCPUs (AMD EPYC).", "rev-vdW-DF2 relaxation of a slab in VASP, with the learned potential PET-MAD choosing the steps, 5 runs (72 atoms): 627 to 1,335 s each on 16 vCPUs (AMD EPYC).", "rev-vdW-DF2 single point on a slab in VASP, with Bader's charges by critic2, 4 runs (72 atoms): 408 to 859 s each on 16 vCPUs (AMD EPYC, Intel Xeon).", "RPBE, BEEF-vdW and r²SCAN+rVV10 single points on a slab in VASP, 4 runs (72 atoms): 2,490 to 3,938 s each on 16 vCPUs (AMD EPYC).", "rev-vdW-DF2 test for spin in VASP, 4 runs (72 atoms): 2,479 to 9,857 s each on 16 vCPUs (AMD EPYC, Intel Xeon)."]}